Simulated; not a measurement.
{"formula": "LaRh2SnP", "space_group": "P4/nmm", "property": "optical response and colour of a metal", "method": {"name": "r²SCAN", "program": "dft", "known_error": "In our tests on 21 metals, its reflectance near 633 nm missed the measured one by 4 percentage points in the median, but by 19 to 28 in copper, TiN and AuAl₂, and in an earlier test by 38 in VN."}, "notes": ["The spectrum is that of independent particles, without local fields or spin–orbit coupling. The free electrons' damping isn't calculated, but taken as 0.1 eV. The transitions between bands are smeared by 0.1 eV, and their lifetimes, which would smooth peaks and dips, are left out.", "A reflectance is a flat surface's at normal incidence, and the colour is that of its mirror reflection in daylight. They and ε are means over polarisations. The film is free-standing and has that mean ε, and the sunlight is AM1.5G. The sphere is far smaller than the wavelength, and a value for a range is a mean over photon energy.", "r²SCAN misplaces the f levels of La, so the transitions from or to them are unreliable.", "The lowest plasmon is taken as the first energy at which ε₁ rises through zero with an ε₂ under 2, or under 5 if that zero is sharp. The strongest peak of energy loss can lie far higher. Over 8 eV ε₁ often grazes zero, so the plasmon can be many eV wide, and another zero could have counted. Its energy hasn't been tested against measurement."], "values": {"unscreened_plasma_energy_of_free_electrons_eV": 3.72, "least_unscreened_plasma_energy_over_polarisations_eV": 3.27, "polarisation_of_plasmon_and_onset": "across c", "lowest_plasmon_eV": 15.34, "interband_onset_eV": null, "reflectance_percent": {"450 nm": 44, "550 nm": 44, "633 nm": 47, "650 nm": 48}, "permittivity_at_633_nm": {"ε1": 1.2, "ε2": 14}, "interband_ε2": {"0.5 eV": 32, "0.75 eV": 41, "1 eV": 30, "1.25 eV": 23, "1.5 eV": 18, "2 eV": 13, "3 eV": 10, "5 eV": 7.6}, "colour_CIELAB": {"L*": 73, "a*": 1, "b*": 1, "C*": 1}, "sunlight_absorbed_by_an_opaque_piece_percent": 48, "daylight_through_a_10_nm_film_percent": 32, "width_of_hyperbolic_range_eV": 0.0, "absorption_of_a_small_sphere_in_water_um2_per_um3": {"400 to 700 nm": 17, "700 to 1350 nm": 6.8}, "mean_interband_ε2_from_800_to_2500_nm": 29}, "structure": {"origin_choice": 2, "cell": {"a": 4.413, "c": 10.083}, "sites": [["La", "2c", 0.25, 0.25, 0.2777], ["Rh", "2a", 0.75, 0.25, 0], ["Rh", "2c", 0.25, 0.25, 0.5914], ["Sn", "2c", 0.25, 0.25, 0.8604], ["P", "2b", 0.75, 0.25, 0.5]], "relaxed_in": "r²SCAN", "starting_structure": "a calculated one from the Open Quantum Materials Database"}, "ground_state": {"method": "r²SCAN", "program": "dft", "energy_above_hull_meV_per_atom": 21, "magnetic_order": "none"}, "notes_on_the_results": {"notes": ["The free electrons' plasma energy is 3.72 eV (3.9 across c and 3.3 along c). The plasmon is given for light polarised across c, where the crystal conducts best. That polarisation's ε₁ first rises through zero at 2.04 eV, but with an ε₂ of 12 that is too damped to count as a plasmon. The lowest zero that is sharp, or has little loss, is the plasmon at 15.34 eV.", "Up to 8 eV, the mean ε₂ of the transitions between bands has a local peak of 41 at 0.7 eV. For light polarised across c, the ε₂ of the transitions between bands is already over 1 at 0.3 eV, the lowest energy that is looked at, so no onset is given. A clear window, in which it stays under 1 just above the plasmon, is looked for only where the plasmon lies under 5 eV.", "At 633 nm, by axis, ε is −1.2 + 13i across c and 6.1 + 14i along c. Depending on the polarisation, it reflects 49% across c and 43% along c, a contrast of 6 points.", "The absorption of a small sphere of it in water has no strong, clear peak between 0.5 and 5 eV, but rises to 55 μm² per μm³ by 5 eV. The sphere's plasmon needs ε₁ near −3.5 and a small ε₂.", "From 4.31 eV to 5.36 eV, ε₁ is negative for one polarisation and positive for another, and that is the widest of several such stretches. But to count as hyperbolic it has to be larger in size than ε₂ in both, and no such range is 0.05 eV wide. Within that stretch it comes nearest at 4.80 eV, where ε is 1.8 + 8.0i across c and −1.2 + 8.0i along c."]}, "run_times": {"this_property": ["r²SCAN single point with independent-particle optics (10 atoms, 294 k-points, 147-point k-mesh for the optics, 167 bands, k·p interpolation between the k-points): 97 s on 4 vCPUs (Intel Xeon)."]}}